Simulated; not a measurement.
{"formula": "PbFe3(P2O7)2", "space_group": "P2_1/c", "property": "orbital make-up of the electronic states", "method": {"name": "r²SCAN+U (U = 2.5 eV on Fe), with Löwdin's projections of the states", "program": "our DFT code", "known_error": "In our tests on eleven compounds of Cr to Ni, VASP's U, which acts on other orbitals than our DFT code's, gave the d states 1 to 9 points more of the valence edge, in one made the lowest empty state another band's, and moved the d states' centre up by up to 0.4 eV and the anion's p down by up to 0.6 in the five where those were compared, while another choice of orbitals often changes a share by 10 to 60% of itself."}, "notes": ["Our DFT code projects the states on free atoms' orbitals, made orthogonal by Löwdin's method, and our own script averages over energy, so counts and shares are approximate.", "A shell's centre is the mean energy of the middle 80% of its filled states, over all its element's atoms, and its marks are the means around their 10% and 90% points. Its count includes its share of the bonds, so a formally empty shell has one too.", "Energies are from the valence-band top, and states are counted down to −12 eV, or −17 for Pb 6s. A shell may have gaps between its marks, so its centre is a mean and needn't be a level. Weight in a distant band can pull a mark far out, and the centre too.", "The U lowers the filled states of the shell that it acts on and raises the empty ones, so these figures depend on its size.", "The shares of the highest filled and the lowest empty state are means over any states that are degenerate with them. Those within 0.3 eV can differ, since a flatter band nearby can outweigh that state.", "The rest of the states lies in shells that aren't named, such as most elements' outer s, or in no orbital, as between the atoms. Most metals' empty p shells aren't projected on, so their neighbours' counts and shares take in part of that weight.", "These states are calculated without spin–orbit coupling, which would split Pb 6p.", "The remaining notes are on the crystal's structure and ground state.", "In our tests on oxides, the gap in r²SCAN with a U missed measured ones by 0.5 eV on average, and was about as often too wide as too narrow.", "With spin–orbit coupling a gap in r²SCAN+U is usually too narrow, so it needn't be nearer the real one than the gap without.", "r²SCAN+U can choose the wrong magnetic order, or give one to a crystal that really has none."], "caution": "Some of these results are doubtful; see the notes after them.", "values": {"filled_shells": {"Pb 6s": {"electrons_per_atom": 2.0, "centre_eV": -6.7, "lower_mark_eV": -9.2, "upper_mark_eV": -2.5}, "Pb 6p": {"electrons_per_atom": 0.8, "centre_eV": -5.41, "lower_mark_eV": -8.2, "upper_mark_eV": -3.2}, "Fe 3d": {"electrons_per_atom": 6.2, "centre_eV": -3.31, "lower_mark_eV": -6.2, "upper_mark_eV": -0.4}, "P 3p": {"electrons_per_atom": 1.1, "centre_eV": -7.23, "lower_mark_eV": -10.7, "upper_mark_eV": -4.1}, "O 2p": {"electrons_per_atom": 5.1, "centre_eV": -4.89, "lower_mark_eV": -8.5, "upper_mark_eV": -2.3}}, "shares_within_0.3_eV_of_the_valence_band_top_percent": {"Fe 3d": 94, "O 2p": 5, "the rest": 1}, "shares_within_0.3_eV_of_the_conduction_band_bottom_percent": {"Fe 3d": 87, "Pb 6p": 6, "O 2p": 2, "P 3p": 1, "the rest": 4}, "shares_of_the_highest_filled_state_percent": {"Fe 3d": 94, "O 2p": 5, "the rest": 1}, "shares_of_the_lowest_empty_state_percent": {"Fe 3d": 82, "Pb 6p": 11, "O 2p": 2, "P 3p": 1, "the rest": 5}}, "structure": {"cell": {"a": 7.586, "b": 7.781, "c": 9.628, "beta": 112.21}, "sites": [["Pb", "2a", 0, 0, 0], ["Fe", "2b", 0.5, 0, 0], ["Fe", "4e", 0.3113, 0.1232, 0.4714], ["P", "4e", 0.1037, 0.0535, 0.7024], ["P", "4e", 0.3885, 0.7043, 0.1939], ["O", "4e", 0.0966, 0.5119, 0.8071], ["O", "4e", 0.1193, 0.1756, 0.5858], ["O", "4e", 0.185, 0.631, 0.1802], ["O", "4e", 0.2261, 0.1126, 0.8632], ["O", "4e", 0.3448, 0.6251, 0.611], ["O", "4e", 0.4714, 0.5777, 0.1146], ["O", "4e", 0.5009, 0.7157, 0.3622]], "relaxed_in": "r²SCAN+U (U = 2.5 eV on Fe)", "starting_structure": "a calculated one from the Materials Project"}, "ground_state": {"method": "r²SCAN+U", "program": "our DFT code", "energy_above_hull_meV_per_atom": 0, "magnetic_order": "antiferromagnetic"}, "notes_on_the_results": {"notes": ["What a shell has below the lowest energy that is counted, as in the 2s bands of N, O and F, is left out, so its count can be short. That limit may run through a band here, so the marks and centres of P 3p may depend on it.", "The remaining notes are on the crystal's structure and ground state.", "The electrons with a U may settle in several states, and this is the lowest that a search found in this cell.", "The ground state's band edges weren't searched for again with spin–orbit coupling, so its gap with that may be too wide."]}, "run_times": {"this_property": ["Our DFT code, r²SCAN+U single point with density of states (44 atoms, 48 k-points, 392-point k-mesh for the density of states, spin-polarised): 4.8 min on 16 vCPUs (AMD EPYC)."]}}